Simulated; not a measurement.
{"formula": "Rb2PaTe3O12", "space_group": "R-3m", "property": "optical response and colour of a metal", "method": {"name": "r²SCAN", "program": "dft", "known_error": "In our tests on 21 metals, its reflectance near 633 nm missed the measured one by 4 percentage points in the median, but by 19 to 28 in copper, TiN and AuAl₂, and in an earlier test by 38 in VN."}, "notes": ["The spectrum is that of independent particles, without local fields or spin–orbit coupling. The free electrons' damping isn't calculated, but taken as 0.1 eV. The transitions between bands are smeared by 0.1 eV, and their lifetimes, which would smooth peaks and dips, are left out.", "A reflectance is a flat surface's at normal incidence, and the colour is that of its mirror reflection in daylight. They and ε are means over polarisations. The film is free-standing and has that mean ε, and the sunlight is AM1.5G. The sphere is far smaller than the wavelength, and a value for a range is a mean over photon energy.", "Correlation, which makes the electrons of a narrow f band heavier, is left out, so the real plasma energies are probably lower. r²SCAN misplaces the f levels of Pa, so the transitions from or to them are unreliable.", "The lowest plasmon is taken as the first energy at which ε₁ rises through zero with an ε₂ under 2, or under 5 if that zero is sharp. The strongest peak of energy loss can lie far higher.", "The remaining notes are on the crystal's structure and ground state.", "Few compounds of Pa have been made, so a missing competing phase is likelier than usual."], "caution": "The crystal's structure or ground state is in some doubt; see the notes after the results.", "values": {"unscreened_plasma_energy_of_free_electrons_eV": 2.03, "least_unscreened_plasma_energy_over_polarisations_eV": 0.32, "polarisation_of_plasmon_and_onset": "across c", "lowest_plasmon_eV": 1.27, "interband_onset_eV": 3.27, "width_of_clear_window_above_plasmon_eV": 2.0, "reflectance_percent": {"450 nm": 12, "550 nm": 9, "633 nm": 8, "650 nm": 7}, "permittivity_at_633_nm": {"ε1": 3.2, "ε2": 0.27}, "interband_ε2": {"0.5 eV": 0.0, "0.75 eV": 0.0, "1 eV": 0.0, "1.25 eV": 0.01, "1.5 eV": 0.05, "2 eV": 0.24, "3 eV": 1.4, "5 eV": 2.1}, "colour_CIELAB": {"L*": 36, "a*": 0, "b*": -9, "C*": 9}, "sunlight_absorbed_by_an_opaque_piece_percent": 79, "daylight_through_a_10_nm_film_percent": 95, "width_of_hyperbolic_range_eV": 0.92, "absorption_of_a_small_sphere_in_water_um2_per_um3": {"400 to 700 nm": 3.0, "700 to 1350 nm": 8.6}, "mean_interband_ε2_from_800_to_2500_nm": 0.01}, "structure": {"cell": {"a": 7.357, "c": 19.043}, "sites": [["Rb", "6c", 0, 0, 0.3873], ["Pa", "3a", 0, 0, 0], ["Te", "9d", 0.5, 0, 0.5], ["O", "18h", 0.1306, 0.8694, 0.183], ["O", "18h", 0.1376, 0.8624, 0.9332]], "relaxed_in": "r²SCAN", "starting_structure": "a calculated one from the Alexandria database"}, "ground_state": {"method": "r²SCAN", "program": "dft", "energy_above_hull_meV_per_atom": 0, "magnetic_order": "none"}, "notes_on_the_results": {"notes": ["The free electrons' plasma energy is 2.03 eV (2.5 across c and 0.3 along c). The plasmon is given for light polarised across c, where the crystal conducts best. With the transitions between bands, the lowest plasmon lies at 1.27 eV, where that polarisation's ε₁ rises through zero and ε₂, with the free electrons' part, is 0.30. By axis, the lowest plasmons are: 1.27 eV across c and none under 8 eV (a zero at 0.12 eV is too damped) along c.", "Up to 8 eV, the mean ε₂ of the transitions between bands has local peaks of 1.4 at 3.0 eV and 2.1 at 5.2 eV. For light polarised across c, the ε₂ of the transitions between bands first reaches 1 at 3.27 eV. It stays under 1 from the plasmon up to 3.27 eV, which is a clear window of 2.00 eV.", "At 633 nm, depending on the polarisation, it reflects 5% across c and 14% along c, a contrast of 9 points.", "Between 0.5 and 5 eV, a small sphere of it in water absorbs with its most prominent peak at 0.92 eV, where its cross-section for each volume is 84 μm² per μm³ and ε is −3.5 + 0.78i for the polarisation that absorbs most. The sphere's plasmon needs ε₁ near −3.5 and a small ε₂.", "From 0.3 eV, the lowest energy that is looked at, to 1.22 eV the crystal is hyperbolic: ε₁ is negative for one polarisation and positive for another, and in both larger in size than ε₂. The loss matters least at 0.74 eV, where ε is −7.3 + 1.5i across c and 4.0 + 0.03i along c. Its upper end is set by the negative ε₁, and just beyond it ε is −0.28 + 0.33i across c.", "The remaining notes are on the crystal's structure and ground state.", "The ground state's Fermi level lies about 0.7 eV above a gap of about 1.8 eV, with 1 electron between them for every 18 atoms.", "By the formula's charges, its Te has a partly filled s shell, so in the real crystal those ions may split into two valences and open a gap. In our tests BaBiO₃, SrBiO₃ and BiO₂ were metals with one Bi site, but had gaps in lower forms with two."]}, "run_times": {"this_property": ["r²SCAN single point with independent-particle optics (18 atoms, 6×6×6 k-mesh, 177 bands, k·p interpolation between the k-points): 56 s on 4 vCPUs (AMD EPYC)."]}}